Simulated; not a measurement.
{"formula": "Sc7Ru2Te2", "space_group": "Imm2", "property": "Bader charges", "method": {"name": "r²SCAN, with Bader's analysis of the density", "program": "our DFT code", "known_error": "In our tests on over 100 crystals, our DFT code's and VASP's mean charges of an element differed by 0.01 e in the median, and by about 0.3 e at most, in perchlorates, where our DFT code's match a calculation with all the electrons."}, "notes": ["Sites are numbered by element in the order of the structure's list, and are given only where an element's atoms differ by 0.05 e or more.", "A Bader charge is not an oxidation state: in a salt it's usually smaller, and in an alloy it also counts how the atoms share the space.", "Our own script averages the atoms' charges, and gives any maximum of the density on a bond between two like atoms of a non-metal or metalloid to those atoms.", "Electrons between the atoms, as in an electride, count as an atom's unless the density has a maximum there.", "The values leave out spin–orbit coupling.", "The remaining notes are on the crystal's structure and ground state.", "r²SCAN can give a metal moments that are too large, or that the real one lacks, and can choose the wrong order."], "caution": "The crystal's structure or ground state is in some doubt; see the notes after the results.", "values": {"mean_charges_e": {"Sc": 1.36, "Ru": -3.15, "Te": -1.63}, "charges_of_unlike_sites_e": {"Sc1": 1.26, "Sc2": 1.41, "Sc3": 1.3, "Sc4": 1.43, "Te1": -1.54, "Te2": -1.71}, "mean_basin_volumes_Å3": {"Sc": 13.4, "Ru": 37.3, "Te": 36.9}}, "structure": {"cell": {"a": 3.769, "b": 14.821, "c": 8.661}, "sites": [["Sc", "2a", 0, 0, 0], ["Sc", "4d", 0, 0.1358, 0.4121], ["Sc", "4d", 0, 0.3165, 0.6272], ["Sc", "4d", 0, 0.3469, 0.2557], ["Ru", "4d", 0, 0.2372, 0.9377], ["Te", "2a", 0, 0, 0.6635], ["Te", "2b", 0, 0.5, 0.7612]], "relaxed_in": "r²SCAN", "starting_structure": "a calculated one, made by putting other elements into a structure from the Materials Project or the Crystallography Open Database and relaxing it with the learned potential PET-OMat"}, "ground_state": {"method": "r²SCAN", "program": "our DFT code", "energy_above_hull_meV_per_atom": 21, "magnetic_order": "antiferromagnetic", "kind_of_order_is_decided_in_this_method": false}, "notes_on_the_results": {"notes": ["The remaining notes are on the crystal's structure and ground state.", "The magnetic order is undecided, since the lowest states are too close to rank with confidence."]}, "run_times": {"this_property": ["Our DFT code, r²SCAN single point with Bader charges (22 atoms, 270 k-points, spin-polarised): 5.8 min on 16 vCPUs (AMD EPYC)."]}}